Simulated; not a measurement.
{"formula": "KZnInP2", "space_group": "C2/m", "property": "refractive index and optical absorption", "method": {"name": "r²SCAN+rVV10 by independent particles, moved to HSE06's gap, without excitons, local fields, phonons or spin–orbit coupling", "program": "dft", "known_error": "In our tests on 54 crystals with direct gaps over 1.2 eV, it missed the refractive index measured below the gap by 3% on average, while Abbe numbers were about a quarter too high, and absorption near the edge was often only half the measured."}, "notes": ["The onsets share the error of HSE06's gap. In our tests on 150 semiconductors to which it gave 1 to 4 eV, HSE06 missed the measured gap by 0.3 eV on average, and was up to about 1 eV too narrow in ionic ones.", "The remaining notes are on the crystal's structure and ground state.", "The gap in r²SCAN+rVV10 is typically 20 to 30% too narrow, by our tests."], "caution": "Some of these results are doubtful; see the notes after them.", "values": {"refractive_index_at_long_wavelengths": 2.81, "electronic_permittivity": 7.88, "refractive_index_at_589_nm": 3.24, "refractive_index_at_589_nm_by_polarisation": {"at 4° from c": 3.07, "along b": 3.12, "nearly perpendicular to the bc plane": 3.5}, "birefringence_at_long_wavelengths": 0.267, "birefringence_at_589_nm": 0.425, "abbe_number": null, "onset_of_direct_absorption_at_1_per_μm_eV": 1.77, "onset_above_band_gap_eV": 0.13, "onset_of_direct_absorption_at_10_per_μm_eV": 2.73, "direct_absorption_at_589_nm_per_μm": 3.3, "efficiency_of_an_ideal_solar_cell_0.5_μm_thick_by_direct_absorption_percent": 25.8}, "structure": {"cell": {"a": 13.291, "b": 4.136, "c": 9.29, "beta": 97.89}, "sites": [["K", "4i", 0.1669, 0, 0.1665], ["Zn", "4i", 0.1782, 0, 0.5728], ["In", "4i", 0.4564, 0, 0.3044], ["P", "4i", 0.1269, 0, 0.816], ["P", "4i", 0.3643, 0, 0.5608]], "relaxed_in": "r²SCAN+rVV10", "starting_structure": "a calculated one from the Alexandria database"}, "ground_state": {"method": "r²SCAN+rVV10", "program": "dft", "energy_above_hull_meV_per_atom": 61, "magnetic_order": "none"}, "notes_on_the_results": {"notes": ["Every transition is moved up by 0.39 eV, which makes the least direct gap 1.65 eV, as in HSE06. That is also its band gap, to within 0.02 eV.", "The transition across r²SCAN+rVV10's least direct gap, at Γ, is allowed: its Kane energy 2|p|²/m is 1.78 eV, as a mean over polarisations.", "Some polarisation reaches 1 per μm at 1.67 eV, and at 2.10 eV all of them do, a spread of 0.42 eV. The first polarisation lies along b and the last nearly perpendicular to the ab plane, 90° apart.", "Up to 9 eV, the mean ε₂, smoothed by 0.1 eV, has a peak of 14 at 4.4 eV.", "Light of 589 nm lies above the direct gap, so the index there is the real part of a complex one, which we haven't tested and which can change fast with the wavelength. The mean index rises by 0.2112 from 656 to 486 nm, for an Abbe number of 10.6, which doesn't count, since the crystal absorbs at or near those wavelengths.", "Sunlight (AM1.5G) offers 24.5 mA/cm² above the band gap of 1.63 eV, of which a film 500 nm thick on a mirror, with no reflection at its front, absorbs 21.1. With only the radiative loss of a perfect absorber with that gap, a film's efficiency would be 25.8%."]}, "run_times": {"this_property": ["HSE06 single point with band energies (10 atoms, 60 k-points, bands at 7 k-points): 31 s on 16 vCPUs (Intel Xeon).", "r²SCAN+rVV10 single point with independent-particle optics (10 atoms, 81 k-points, 91 bands, k·p interpolation between the k-points): 62 s on 4 vCPUs (Intel Xeon).", "r²SCAN+rVV10 single point with independent-particle optics (10 atoms, 81 k-points, 1 k-point for the optics, 16 empty bands): 38 s on 4 vCPUs (Intel Xeon).", "Together these used 15 vCPU-minutes."]}}